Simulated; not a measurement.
{"material": "La(111) on NiSi(210) (MnP structure)", "family": "metal films on ceramics with which they would react", "design": {"metal": "La(111)", "substrate": "NiSi(210)"}, "interface": "La(111) on NiSi(210) (MnP structure)", "metal_structure": "fcc", "model": "A clean film on a clean face, at 0 K. It is strained to a common cell with at least six of its atoms to a layer, and never to a smaller one or a multiple of that, even where the two lattices match, so it usually meets the face at many different sites. The work of adhesion is the work to part them, or twice the metal's surface energy if that is less. The contact angle follows from it by the Young–Dupré equation.", "method": "r²SCAN+rVV10 with PAW at 450 eV, in the DFT code. The learned potential PET-MAD searched for the face's reconstruction and the film's placing, and DFT relaxed the lowest that it found, with the ceramic's lower half held and the film's outer layers rigid. There is no dipole correction. Each material's crystal and surface energy, and an insulator's band edges, were calculated once beforehand, and aren't among this design's timed runs.", "check_against_measurements": {"summary": "This method failed its check. On 45 pairs that would react, changes in the work of adhesion were 1.3 J/m² from those of liquid drops, mostly read at second hand, where 0.45 was allowed and predicting none gives 0.94. Under half of the large changes had the right sign. The drops' works were divided by 0.78, for temperature. A real drop lies on the products of its reaction, while this film lies on the unreacted crystal. The angle was not scored, and the height and any barrier are unchecked.", "properties": {}}, "known_limit": "The work to part is the strained film's, while the metal's surface energy is the unstrained one. The contact angle, the cap on the work of adhesion and any interface energy therefore mix the two, and may be biased where the strain changes the film's area by over 5%, as it does in this cell. The size of that bias wasn't calculated.", "caution": "Some of these results are doubtful; see the notes after them.", "work_of_adhesion_J_per_m2": 1.7, "work_to_part_J_per_m2": 3.26, "work_to_part_before_sides_relax_J_per_m2": 3.88, "work_to_part_by_PET_MAD_J_per_m2": 2.9, "contact_angle_degrees": 0, "metal_surface_energy_J_per_m2": 0.85, "ceramic_surface_energy_mean_of_both_faces_J_per_m2": 2.23, "first_layer_above_highest_ceramic_atom_angstrom": 1.66, "first_layer_to_nearest_ceramic_atom": {"La–Si": {"least_angstrom": 2.92, "mean_angstrom": 3.07}, "La–Ni": {"least_angstrom": 2.7, "mean_angstrom": 2.84}}, "in_the_top_angstrom_of_a_cell_of_the_bare_face": "2 Si and 2 Ni", "area_angstrom2": 139.9, "film_principal_strains": [0.0458, 0.0264], "angle_as_laid_between_film_shortest_in_plane_bond_and_face_shortest_repeat_degrees": 23.4, "k_mesh": [3, 2, 1], "crystals": ["NiSi is indexed in Pnma, with a = 5.106 Å, b = 3.337 Å, c = 5.549 Å, as DFT relaxed it. It started from the Crystallography Open Database's entry 2300558, which PET-MAD relaxed first."], "structure_relaxed_by_PET_MAD": {"cell_angstrom": [[-8.403, 5.549, 0.0], [-8.403, -11.098, 0.0], [0.0, 0.0, 31.398]], "elements": ["Si", "Si", "Si", "Si", "Si", "Si", "Ni", "Ni", "Ni", "Ni", "Ni", "Ni", "Ni", "Ni", "Ni", "Ni", "Ni", "Ni", "Si", "Si", "Si", "Si", "Si", "Si", "Si", "Si", "Si", "Si", "Si", "Si", "Ni", "Ni", "Ni", "Ni", "Ni", "Ni", "Ni", "Ni", "Ni", "Ni", "Ni", "Ni", "Si", "Si", "Si", "Si", "Si", "Si", "Si", "Si", "Si", "Si", "Si", "Si", "Ni", "Ni", "Ni", "Ni", "Ni", "Ni", "Ni", "Ni", "Ni", "Ni", "Ni", "Ni", "Si", "Si", "Si", "Si", "Si", "Si", "Si", "Si", "Si", "Si", "Si", "Si", "Ni", "Ni", "Ni", "Ni", "Ni", "Ni", "Ni", "Ni", "Ni", "Ni", "Ni", "Ni", "Si", "Si", "Si", "Si", "Si", "Si", "Si", "Si", "Si", "Si", "Si", "Si", "Ni", "Ni", "Ni", "Ni", "Ni", "Ni", "Ni", "Ni", "Ni", "Ni", "Ni", "Ni", "Si", "Si", "Si", "Si", "Si", "Si", "La", "La", "La", "La", "La", "La", "La", "La", "La", "La", "La", "La", "La", "La", "La", "La", "La", "La", "La", "La", "La", "La", "La", "La", "La", "La", "La", "La", "La", "La", "La", "La", "La", "La", "La", "La", "La", "La", "La", "La", "La", "La", "La", "La"], "positions_angstrom": [[-11.058, -3.52, 5.5], [-11.058, -9.069, 5.5], [-11.058, 2.029, 5.5], [-15.26, -4.805, 5.5], [-6.857, 0.744, 5.5], [-6.857, -4.805, 5.5], [-13.059, -4.523, 5.808], [-4.656, 1.026, 5.808], [-4.656, -4.523, 5.808], [-8.858, -3.802, 5.809], [-8.858, -9.351, 5.809], [-8.858, 1.747, 5.809], [-5.926, -6.468, 6.818], [-14.329, -6.468, 6.818], [-5.926, -0.919, 6.818], [-10.128, -1.857, 6.818], [-10.128, -7.406, 6.818], [-1.725, -1.857, 6.818], [-7.805, -7.725, 6.86], [-7.805, 3.372, 6.86], [-7.805, -2.176, 6.86], [-12.006, -0.599, 6.86], [-12.006, -6.148, 6.86], [-3.604, -0.599, 6.86], [-13.883, -3.147, 7.312], [-5.48, 2.402, 7.312], [-5.48, -3.147, 7.312], [-9.682, -5.179, 7.312], [-1.278, 0.37, 7.312], [-9.682, 0.37, 7.312], [-15.767, -4.486, 7.772], [-7.364, 1.062, 7.772], [-7.364, -4.486, 7.772], [-11.566, -3.838, 7.771], [-3.162, 1.711, 7.771], [-3.162, -3.838, 7.771], [-8.595, -1.046, 8.78], [-8.595, -6.595, 8.78], [-8.595, 4.503, 8.78], [-12.796, -1.729, 8.78], [-12.796, -7.278, 8.78], [-4.393, -1.729, 8.78], [-10.498, -2.312, 9.03], [-10.498, -7.86, 9.03], [-2.095, -2.312, 9.03], [-6.296, -6.013, 9.03], [-14.699, -6.013, 9.03], [-6.296, -0.464, 9.03], [-8.058, -8.788, 9.457], [-8.058, 2.309, 9.457], [-8.058, -3.24, 9.457], [-12.26, -5.084, 9.457], [-3.857, 0.465, 9.457], [-3.857, -5.084, 9.457], [-9.962, -4.504, 9.715], [-9.962, -10.053, 9.715], [-9.962, 1.045, 9.715], [-14.164, -3.82, 9.715], [-5.76, 1.729, 9.715], [-5.76, -3.82, 9.715], [-11.245, -1.042, 10.846], [-11.245, -6.582, 10.841], [-2.841, -1.042, 10.842], [-7.045, -7.282, 10.838], [-7.044, 3.814, 10.84], [-7.038, -1.739, 10.831], [-13.13, -2.344, 11.062], [-13.138, -7.876, 11.074], [-4.714, -2.361, 11.053], [-8.932, -0.443, 11.069], [-8.934, -5.984, 11.076], [-0.528, -0.431, 11.077], [-10.672, -3.22, 11.457], [-10.663, -8.754, 11.458], [-10.659, 2.322, 11.467], [-14.874, -5.108, 11.468], [-6.453, 0.435, 11.441], [-6.47, -5.102, 11.446], [-12.599, -4.504, 11.765], [-4.17, 1.051, 11.735], [-4.168, -4.52, 11.74], [-8.39, -3.814, 11.746], [-8.379, -9.355, 11.758], [-8.367, 1.728, 11.73], [-5.406, -6.614, 12.784], [-13.841, -6.635, 12.829], [-5.386, -1.089, 12.764], [-9.621, -1.694, 12.817], [-9.631, -7.231, 12.824], [-9.625, 3.849, 12.814], [-7.357, -7.878, 13.222], [-7.353, 3.16, 13.218], [-7.334, -2.334, 13.178], [-11.552, -0.418, 13.227], [-11.572, -5.974, 13.222], [-3.138, -0.396, 13.191], [-13.377, -3.278, 13.606], [-4.952, 2.209, 13.583], [-4.975, -3.373, 13.585], [-9.201, -4.98, 13.603], [-9.15, -10.542, 13.595], [-9.131, 0.566, 13.564], [-15.208, -4.596, 13.712], [-6.792, 0.917, 13.671], [-6.856, -4.596, 13.668], [-11.046, -3.7, 13.686], [-11.015, -9.256, 13.694], [-11.026, 1.81, 13.699], [-8.214, -6.48, 14.882], [-8.162, 4.57, 14.834], [-8.157, -0.964, 14.843], [-12.361, -1.77, 14.9], [-12.403, -7.377, 14.873], [-3.921, -1.863, 14.789], [-10.085, -2.171, 15.189], [-10.162, -7.628, 15.193], [-1.67, -2.172, 15.164], [-5.961, -6.219, 15.054], [-14.344, -6.237, 15.226], [-5.869, -0.747, 15.096], [-20.868, -7.544, 17.527], [-24.149, -9.007, 16.155], [-25.541, -12.209, 17.741], [-19.659, -4.79, 16.215], [-27.598, -4.974, 16.243], [-28.372, -10.141, 16.202], [-29.547, -12.628, 17.726], [-23.738, -3.733, 16.253], [-21.68, -11.867, 17.835], [-32.399, -9.147, 16.227], [-25.339, -1.434, 17.692], [-19.011, -6.625, 20.272], [-23.024, -7.129, 20.0], [-24.138, -10.672, 20.106], [-25.968, -14.517, 19.846], [-25.127, -4.204, 19.981], [-26.715, -7.869, 19.31], [-27.967, -11.282, 20.244], [-21.378, -4.03, 19.953], [-28.715, -4.772, 20.117], [-30.402, -8.56, 19.914], [-31.922, -11.725, 20.035], [-15.36, -4.082, 22.878], [-19.18, -4.587, 22.878], [-20.708, -8.118, 22.878], [-22.236, -11.649, 22.878], [-21.472, -1.56, 22.878], [-22.999, -5.091, 22.878], [-24.527, -8.622, 22.878], [-26.055, -12.153, 22.878], [-25.291, -2.065, 22.878], [-26.819, -5.596, 22.878], [-28.347, -9.127, 22.878], [-18.925, -6.773, 25.898], [-22.745, -7.277, 25.898], [-24.273, -10.808, 25.898], [-17.397, -3.242, 25.898], [-25.036, -4.25, 25.898], [-26.564, -7.782, 25.898], [-28.092, -11.313, 25.898], [-21.217, -3.746, 25.898], [-20.453, -10.304, 25.898], [-30.384, -8.286, 25.898], [-23.509, -0.72, 25.898]]}, "structure_relaxed_by_DFT": {"cell_angstrom": [[-8.403, 5.549, 0.0], [-8.403, -11.098, 0.0], [0.0, 0.0, 31.398]], "elements": ["Si", "Si", "Si", "Si", "Si", "Si", "Ni", "Ni", "Ni", "Ni", "Ni", "Ni", "Ni", "Ni", "Ni", "Ni", "Ni", "Ni", "Si", "Si", "Si", "Si", "Si", "Si", "Si", "Si", "Si", "Si", "Si", "Si", "Ni", "Ni", "Ni", "Ni", "Ni", "Ni", "Ni", "Ni", "Ni", "Ni", "Ni", "Ni", "Si", "Si", "Si", "Si", "Si", "Si", "Si", "Si", "Si", "Si", "Si", "Si", "Ni", "Ni", "Ni", "Ni", "Ni", "Ni", "Ni", "Ni", "Ni", "Ni", "Ni", "Ni", "Si", "Si", "Si", "Si", "Si", "Si", "Si", "Si", "Si", "Si", "Si", "Si", "Ni", "Ni", "Ni", "Ni", "Ni", "Ni", "Ni", "Ni", "Ni", "Ni", "Ni", "Ni", "Si", "Si", "Si", "Si", "Si", "Si", "Si", "Si", "Si", "Si", "Si", "Si", "Ni", "Ni", "Ni", "Ni", "Ni", "Ni", "Ni", "Ni", "Ni", "Ni", "Ni", "Ni", "Si", "Si", "Si", "Si", "Si", "Si", "La", "La", "La", "La", "La", "La", "La", "La", "La", "La", "La", "La", "La", "La", "La", "La", "La", "La", "La", "La", "La", "La", "La", "La", "La", "La", "La", "La", "La", "La", "La", "La", "La", "La", "La", "La", "La", "La", "La", "La", "La", "La", "La", "La"], "positions_angstrom": [[-11.058, -3.52, 5.5], [-11.058, -9.069, 5.5], [-11.058, 2.029, 5.5], [-15.26, -4.805, 5.5], [-6.857, 0.744, 5.5], [-6.857, -4.805, 5.5], [-13.059, -4.523, 5.808], [-4.656, 1.026, 5.808], [-4.656, -4.523, 5.808], [-8.858, -3.802, 5.809], [-8.858, -9.351, 5.809], [-8.858, 1.747, 5.809], [-5.926, -6.468, 6.818], [-14.329, -6.468, 6.818], [-5.926, -0.919, 6.818], [-10.128, -1.857, 6.818], [-10.128, -7.406, 6.818], [-1.725, -1.857, 6.818], [-7.805, -7.725, 6.86], [-7.805, 3.372, 6.86], [-7.805, -2.176, 6.86], [-12.006, -0.599, 6.86], [-12.006, -6.148, 6.86], [-3.604, -0.599, 6.86], [-13.883, -3.147, 7.312], [-5.48, 2.402, 7.312], [-5.48, -3.147, 7.312], [-9.682, -5.179, 7.312], [-1.278, 0.37, 7.312], [-9.682, 0.37, 7.312], [-15.767, -4.486, 7.772], [-7.364, 1.062, 7.772], [-7.364, -4.486, 7.772], [-11.566, -3.838, 7.771], [-3.162, 1.711, 7.771], [-3.162, -3.838, 7.771], [-8.595, -1.046, 8.78], [-8.595, -6.595, 8.78], [-8.595, 4.503, 8.78], [-12.796, -1.729, 8.78], [-12.796, -7.278, 8.78], [-4.393, -1.729, 8.78], [-10.498, -2.312, 9.03], [-10.498, -7.86, 9.03], [-2.095, -2.312, 9.03], [-6.296, -6.013, 9.03], [-14.699, -6.013, 9.03], [-6.296, -0.464, 9.03], [-8.058, -8.788, 9.457], [-8.058, 2.309, 9.457], [-8.058, -3.24, 9.457], [-12.26, -5.084, 9.457], [-3.857, 0.465, 9.457], [-3.857, -5.084, 9.457], [-9.962, -4.504, 9.715], [-9.962, -10.053, 9.715], [-9.962, 1.045, 9.715], [-14.164, -3.82, 9.715], [-5.76, 1.729, 9.715], [-5.76, -3.82, 9.715], [-11.246, -1.038, 10.836], [-11.244, -6.581, 10.834], [-2.84, -1.04, 10.835], [-7.047, -7.285, 10.831], [-7.034, 3.808, 10.832], [-7.04, -1.738, 10.828], [-13.13, -2.352, 11.057], [-13.128, -7.888, 11.064], [-4.714, -2.364, 11.04], [-8.923, -0.424, 11.056], [-8.929, -5.972, 11.055], [-0.52, -0.432, 11.062], [-10.683, -3.215, 11.444], [-10.666, -8.756, 11.446], [-10.668, 2.32, 11.464], [-14.873, -5.115, 11.457], [-6.461, 0.44, 11.439], [-6.488, -5.1, 11.441], [-12.604, -4.514, 11.76], [-4.177, 1.047, 11.729], [-4.189, -4.517, 11.727], [-8.409, -3.811, 11.738], [-8.386, -9.361, 11.738], [-8.374, 1.742, 11.722], [-5.415, -6.611, 12.762], [-13.822, -6.64, 12.804], [-5.381, -1.083, 12.736], [-9.62, -1.686, 12.769], [-9.604, -7.24, 12.775], [-9.625, 3.849, 12.786], [-7.318, -7.907, 13.182], [-7.327, 3.164, 13.194], [-7.317, -2.346, 13.163], [-11.536, -0.415, 13.195], [-11.529, -5.975, 13.206], [-3.113, -0.392, 13.17], [-13.352, -3.252, 13.59], [-4.934, 2.242, 13.588], [-4.96, -3.348, 13.593], [-9.171, -5.026, 13.616], [-9.135, -10.568, 13.583], [-9.124, 0.542, 13.554], [-15.167, -4.602, 13.679], [-6.764, 0.929, 13.657], [-6.834, -4.579, 13.634], [-10.99, -3.719, 13.651], [-10.977, -9.265, 13.664], [-11.012, 1.802, 13.674], [-8.103, -6.519, 14.826], [-8.134, 4.555, 14.794], [-8.128, -0.99, 14.776], [-12.317, -1.759, 14.85], [-12.353, -7.354, 14.851], [-3.884, -1.834, 14.734], [-10.044, -2.17, 15.127], [-10.113, -7.624, 15.097], [-1.664, -2.162, 15.134], [-5.849, -6.1, 15.052], [-14.333, -6.26, 15.186], [-5.849, -0.765, 15.072], [-20.903, -7.605, 17.49], [-24.108, -9.003, 16.177], [-25.626, -12.061, 17.583], [-19.759, -4.717, 16.202], [-27.695, -4.971, 16.205], [-28.489, -10.041, 16.171], [-29.643, -12.676, 17.698], [-23.856, -3.821, 16.22], [-21.872, -11.85, 17.861], [-32.449, -9.162, 16.169], [-25.368, -1.3, 17.582], [-19.093, -6.61, 20.18], [-23.069, -7.152, 19.918], [-24.164, -10.542, 20.062], [-25.965, -14.472, 19.768], [-25.056, -4.182, 19.878], [-26.737, -7.863, 19.137], [-28.004, -11.178, 20.155], [-21.232, -4.064, 19.992], [-28.612, -4.794, 20.099], [-30.424, -8.672, 19.899], [-32.044, -11.683, 20.18], [-15.397, -4.082, 22.948], [-19.216, -4.586, 22.948], [-20.744, -8.117, 22.948], [-22.272, -11.648, 22.948], [-21.508, -1.559, 22.948], [-23.036, -5.09, 22.948], [-24.564, -8.622, 22.948], [-26.091, -12.153, 22.948], [-25.327, -2.064, 22.948], [-26.855, -5.595, 22.948], [-28.383, -9.126, 22.948], [-18.962, -6.772, 25.968], [-22.781, -7.276, 25.968], [-24.309, -10.808, 25.968], [-17.434, -3.241, 25.968], [-25.073, -4.25, 25.968], [-26.601, -7.781, 25.968], [-28.128, -11.312, 25.968], [-21.253, -3.745, 25.968], [-20.489, -10.303, 25.968], [-30.42, -8.285, 25.968], [-23.545, -0.719, 25.968]]}, "work_of_adhesion_is_capped": "The calculated work to part is larger than the metal's own work of cohesion, so the work of adhesion is the latter. The work to part is the interface's, and a margin of under about 0.1 J/m² doesn't settle which would break first.", "notes_on_the_results": {"warnings": ["The first layer's atoms have moved sideways against one another by 0.7 Å in rms, so that layer has turned or rearranged under the rest of the film, and the results are for that structure. In PET-MAD this placing takes 2.90 J/m² to part, against a median of 2.82 for all 16.", "Relaxed from where they part, the two sides would give 3.34 J/m². The work to part is less, since a side lies lower when it's relaxed as it was first made.", "By PET-MAD's energies of known phases, these two would react, by 0.44 eV an atom. This is their contact before any new phase has grown."]}, "run_times": ["search of a film's placings with PET-MAD (164 atoms): 199 s on 16 vCPUs (AMD EPYC).", "r²SCAN+rVV10 relaxation of a slab, 5 runs (44 to 164 atoms): 134 to 1,361 s each on 16 vCPUs (AMD EPYC, Intel Xeon)."]}